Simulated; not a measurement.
{"step": "NH2* → NH* + H*", "face": "Mo₃Si(110)", "about": "Part of a network of reactions for the thermal atomic layer deposition of Mo3Si on itself. The slab was cut from the crystal at rev-vdW-DF2's lattice (a = 4.891 Å), and is 6.7 Å thick, with its lowest 44% of atoms held and Si outermost. In rev-vdW-DF2 it had the lowest surface energy of 15 endings of 5 low-index faces that aren't polar, each in its smallest cell, at chemical potentials midway between those of the film's equilibria with its two neighbouring solids. In rev-vdW-DF2's tests of this slab with Cl, CO and an adatom, a finer k-mesh than the energies' moved an energy of adsorption by up to 0.008 eV (0.5%), a wider cell (where the site was the same) by 0.005 eV (0.3%), and more held layers by 0.05 eV (3.1%), where the percentages are of those energies' mean size.", "method": "Plane-wave PAW DFT in our DFT code. rev-vdW-DF2 made the structures and vibrations, from starts that learned potentials proposed, and r²SCAN+rVV10, optB88-vdW and RPBE are single points on those structures. optB88-vdW is close kin to rev-vdW-DF2, so their agreement shows little, and RPBE has no dispersion, so it binds large fragments too weakly. A star marks what is adsorbed. Each fragment is alone in its cell on a clean face, where a film that grows is crowded and rough. Energies are electronic, with no zero-point energy unless they say so. The slab is Mo48Si24, with its lowest 32 atoms held, in a cell of 1.35 nm² by 22.5 Å, with a dipole correction. Its k-mesh is 2×2 shifted for structures and 3×3 shifted for energies, which are extrapolated from a Gaussian smearing of 0.2 eV. Each energy had a search for lower electronic states. rev-vdW-DF2's also tested for a magnet, and the other methods have spin only where it found one. Wavenumbers are with the slab held still, so by the reduced mass the stretch of a bond to one of its atoms is too low, by up to about half where that atom is much the lighter. Reactants and products are each at their lowest found, and apart, from runs that aren't among those timed here. Atoms count as bonded within 1.22 times the sum of their covalent radii plus 0.1 Å, and hollows of different stacking aren't told apart.", "search": "The learned potential PET-MAD began 18 scans and 40 guesses with the bonds half made, and refined the lowest, which it also tried at 24 other places. Another learned potential climbed from 32 copies of the lowest tops. DFT tried 3 of the lowest paths, and a lower one may exist. Moves between sites and conformers are taken to be faster than the step. One calculator jumped between all these structures, which is the likely cause of any warning on its trajectory's energy.", "known_errors": ["Against 15 barriers of small molecules on Ru, Rh, Ir and NiAl, derived from measurements (three are those of functionals that match molecular beams, one of them RPBE), the mean absolute error was 0.41 eV (46% of the mean size) in rev-vdW-DF2, 0.50 (55%) in r²SCAN+rVV10, 0.35 (39%) in optB88-vdW and 0.16 (18%) in RPBE. On average rev-vdW-DF2 put the 7 from the gas 0.56 eV (77%) too low, the 5 splittings on the surface 0.29 eV (31%) too low and the 3 recombinations 0.28 eV (22%) too high. In rev-vdW-DF2, 29 differences between them of over 0.2 eV (0.87 on average) were 58% off, and 86% had the right sign. So rev-vdW-DF2 missed our pass mark (0.2 eV and 25%, with differences under 50% off and 85% right in sign). RPBE met it. Trends between faces are barely tested. No measured case had a halogen, a precursor or a large ligand, or was on Mo or a silicide.", "A random 162 steps were searched again on PET-MAD alone, about three times as hard and from another seed. In rev-vdW-DF2 its top was over 0.1 eV lower (about 14% of a typical barrier) in 24, and that much higher in 11. Only 10 of the lower ones were converged saddles that lead to the products, and those were at most 0.5 eV lower.", "As a test of the program alone, VASP made r²SCAN+rVV10 single points on the same structures for 1099 steps of smaller fragments without spin. Its barriers differed from our DFT code's by a mean 0.004 eV (0.6% of their mean size), and by at most 0.03."], "outcome": "The top is a saddle that was converged on DFT's forces, with a negative curvature along its mode. DFT relaxations from its two sides gave the structures before and after it. Those could stop at 0.05 eV/Å, so either may be a shelf and no true minimum.", "top_above_the_reactants_eV": {"rev-vdW-DF2": 1.43, "r²SCAN+rVV10": 1.59, "optB88-vdW": 1.46, "RPBE": 1.56, "range": "0.16 eV, 11% of their mean size (0.16 eV without RPBE)"}, "reaction_energy_eV": {"rev-vdW-DF2": 0.4, "r²SCAN+rVV10": 0.48, "optB88-vdW": 0.44, "RPBE": 0.57, "range": "0.17 eV, 36% of their mean size (0.08 eV without RPBE)", "signs": "agree"}, "rates": {"about": "By transition-state theory, at kT/h over the highest in free energy of the top and the two sides, with no tunnelling, diffusion or count of equivalent paths. Where two fragments meet, a constant is per site, and is to be multiplied by both coverages. The adsorbate's atoms vibrate harmonically on a rigid slab, with imaginary modes and those under 50 cm⁻¹ raised to that, which understates the entropy of what is loosely bound.", "°C": [200, 300, 400], "forward": {"rev-vdW-DF2_zero_point_change_to_the_top_eV": -0.18, "rev-vdW-DF2_prefactor_over_the_top_at_300_°C_per_s": "6.9e+12", "log10_rate_constant_per_s": {"rev-vdW-DF2": [-0.5, 1.8, 3.5], "r²SCAN+rVV10": [-2.2, 0.5, 2.4], "optB88-vdW": [-0.8, 1.6, 3.3], "RPBE": [-1.9, 0.7, 2.6], "range": [1.7, 1.3, 1.1], "range_without_RPBE": [1.7, 1.3, 1.1]}}, "backward": {"rev-vdW-DF2_zero_point_change_to_the_top_eV": -0.05, "rev-vdW-DF2_prefactor_over_the_top_at_300_°C_per_s": "1.3e+13", "log10_rate_constant_per_s": {"rev-vdW-DF2": [2.5, 4.5, 5.8], "r²SCAN+rVV10": [1.7, 3.8, 5.2], "optB88-vdW": [2.7, 4.5, 5.9], "RPBE": [3.0, 4.9, 6.1], "range": [1.3, 1.1, 0.9], "range_without_RPBE": [1.0, 0.7, 0.7]}}}, "in_rev-vdW-DF2": {"apart": {"NH2*": "N to 1 Mo and 1 Si", "H*": "H to 3 Mo", "NH*": "N to 2 Mo and 1 Si"}, "along_the_path": {"before": {"eV_against_the_top_on_the_structures_mesh": -1.04, "parting_N1–H3_Å": 1.03, "bonded": "N to 1 Mo and 1 Si"}, "top": {"eV_against_the_top_on_the_structures_mesh": 0.0, "parting_N1–H3_Å": 1.42, "bonded": "N to 2 Mo and 1 Si; H to 1 Mo"}, "after": {"eV_against_the_top_on_the_structures_mesh": -1.01, "parting_N1–H3_Å": 2.86, "bonded": "N to 2 Mo and 1 Si; H to 1 Mo and 1 Si"}}, "at_the_top": {"bonds_to_the_slab_Å": {"N1–Si(s)": [1.79], "N1–Mo(s)": [2.22, 2.33], "H3–Mo(s)": [1.81]}, "own_bonds_Å": {"N1–H2": 1.02}, "bader_charge_e": -1.03, "bader_charges_e": {"N1": -1.44, "H2": 0.4, "H3": 0.01}, "work_function_eV": {"clean": 4.7, "with_it": 4.39}, "d_band_centre_of_the_bonded_atoms_when_clean_eV": -0.28, "largest_move_of_a_slab_atom_Å": 0.18, "wavenumbers_cm-1": "1172i 294 376 444 601 692 990 1688 3391", "structure_Å": "N1 0.00 0.00 1.02; H2 -0.19 0.03 2.03; H3 1.13 -0.82 1.24; Mo(s) -1.37 -0.86 -0.49; Mo(s) 1.63 -0.70 -0.49; Si(s) 0.05 1.46 -0.02"}}, "run_times": ["a search for a fragment's poses with the learned potential PET-MAD (75 atoms): 62 s on 16 vCPUs (AMD EPYC).", "a search for a step's saddles with the learned potential PET-MAD (75 atoms): 559 s on 16 vCPUs (Intel Xeon).", "rev-vdW-DF2 search for a saddle and its ends in our DFT code, with the learned potential PET-MAD choosing the steps (75 atoms): 930 s on 16 vCPUs (AMD EPYC).", "rev-vdW-DF2 relaxation of a slab in our DFT code (72 atoms): 31 s on 16 vCPUs (AMD EPYC).", "rev-vdW-DF2 single point on a slab in our DFT code, with a search for lower electronic states, 3 runs (72 to 75 atoms): 19 to 400 s each on 16 vCPUs (AMD EPYC, Intel Xeon).", "r²SCAN+rVV10 single point on a slab in our DFT code, with a search for lower electronic states, 2 runs (72 to 75 atoms): 95 to 105 s each on 16 vCPUs (AMD EPYC).", "optB88-vdW single point on a slab in our DFT code, with a search for lower electronic states, 2 runs (72 to 75 atoms): 30 to 66 s each on 16 vCPUs (AMD EPYC, Intel Xeon).", "RPBE single point on a slab in our DFT code, with a search for lower electronic states, 2 runs (72 to 75 atoms): 39 to 80 s each on 16 vCPUs (AMD EPYC, Intel Xeon).", "searches for saddles and their ends with a learned potential, and not DFT (75 atoms): 19 s on one shared H100.", "rev-vdW-DF2 force constants of an adsorbate by finite differences in our DFT code (75 atoms): 323 s on 16 vCPUs (AMD EPYC)."]}